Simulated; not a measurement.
{"formula": "VAsO2Br", "space_group": "P2_1/m", "property": "orbital make-up of the electronic states", "method": {"name": "r²SCAN+U (U = 1 eV on V), with Löwdin's projections of the states", "program": "our DFT code", "known_error": "In our tests on eleven compounds of Cr to Ni, VASP's U, which acts on other orbitals than our DFT code's, gave the d states 1 to 9 points more of the valence edge, in one made the lowest empty state another band's, and moved the d states' centre up by up to 0.4 eV and the anion's p down by up to 0.6 in the five where those were compared, while another choice of orbitals often changes a share by 10 to 60% of itself."}, "notes": ["Our DFT code projects the states on free atoms' orbitals, made orthogonal by Löwdin's method, and our own script averages over energy, so counts and shares are approximate.", "A shell's centre is the mean energy of the middle 80% of its filled states, over all its element's atoms, and its marks are the means around their 10% and 90% points. Its count includes its share of the bonds, so a formally empty shell has one too.", "What a shell has below the lowest energy that is counted, as in the 2s bands of N, O and F, is left out, so its count can be short.", "Energies are from the valence-band top, and states are counted down to −12 eV, or −17 for As 4s. A shell may have gaps between its marks, so its centre is a mean and needn't be a level. Weight in a distant band can pull a mark far out, and the centre too.", "The U lowers the filled states of the shell that it acts on and raises the empty ones, so these figures depend on its size.", "The shares of the highest filled and the lowest empty state are means over any states that are degenerate with them. Those within 0.3 eV can differ, since a flatter band nearby can outweigh that state.", "The rest of the states lies in shells that aren't named, such as most elements' outer s, or in no orbital, as between the atoms. Most metals' empty p shells aren't projected on, so their neighbours' counts and shares take in part of that weight.", "These states are calculated without spin–orbit coupling, which would split Br 4p.", "The remaining notes are on the crystal's structure and ground state.", "In our tests on oxides, the gap in r²SCAN with a U missed measured ones by 0.5 eV on average, and was about as often too wide as too narrow.", "r²SCAN+U can choose the wrong magnetic order, or give one to a crystal that really has none."], "values": {"filled_shells": {"V 3d": {"electrons_per_atom": 3.5, "centre_eV": -0.89, "lower_mark_eV": -4.3, "upper_mark_eV": -0.2}, "As 4s": {"electrons_per_atom": 1.5, "centre_eV": -8.36, "lower_mark_eV": -12.1, "upper_mark_eV": -1.6}, "As 4p": {"electrons_per_atom": 1.7, "centre_eV": -5.18, "lower_mark_eV": -7.9, "upper_mark_eV": -1.6}, "O 2p": {"electrons_per_atom": 4.9, "centre_eV": -4.74, "lower_mark_eV": -8.0, "upper_mark_eV": -2.4}, "Br 4p": {"electrons_per_atom": 5.5, "centre_eV": -3.62, "lower_mark_eV": -5.2, "upper_mark_eV": -2.3}}, "shares_within_0.3_eV_of_the_valence_band_top_percent": {"V 3d": 83, "O 2p": 8, "Br 4p": 6, "As 4p": 2, "As 4s": 1, "the rest": 2}, "shares_within_0.3_eV_of_the_conduction_band_bottom_percent": {"V 3d": 73, "As 4p": 10, "Br 4p": 4, "O 2p": 3, "As 4s": 1, "the rest": 9}, "shares_of_the_highest_filled_state_percent": {"V 3d": 67, "O 2p": 17, "Br 4p": 8, "As 4s": 4, "As 4p": 3, "the rest": 1}, "shares_of_the_lowest_empty_state_percent": {"V 3d": 61, "As 4p": 18, "O 2p": 6, "As 4s": 3, "Br 4p": 1, "the rest": 13}}, "structure": {"cell": {"a": 6.218, "b": 3.791, "c": 7.213, "beta": 104.9}, "sites": [["V", "2e", 0.1977, 0.25, 0.4738], ["As", "2e", 0.138, 0.25, 0.9045], ["O", "2e", 0.9538, 0.25, 0.0721], ["O", "2e", 0.9689, 0.25, 0.6555], ["Br", "2e", 0.5446, 0.25, 0.3085]], "relaxed_in": "r²SCAN+U (U = 1 eV on V)", "starting_structure": "a calculated one from the Open Quantum Materials Database"}, "ground_state": {"method": "r²SCAN+U", "program": "our DFT code", "energy_above_hull_meV_per_atom": 241, "magnetic_order": "antiferromagnetic"}, "run_times": {"this_property": ["Our DFT code, r²SCAN+U single point with density of states (20 atoms, 63 k-points, 630-point k-mesh for the density of states, spin-polarised): 80 s on 16 vCPUs (Intel Xeon)."]}}